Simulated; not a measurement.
{"formula": "Mn2CrGa", "space_group": "P4/mmm", "property": "electric field gradients and quadrupole couplings", "method": {"name": "r²SCAN", "program": "dft", "known_error": "In our tests on 74 crystals, none a known magnet or with a U, 83 quadrupole couplings lay typically 10% from the measured ones, but small ones can be far off, and in four salts with nearly degenerate d orbitals Fe's Mössbauer splittings were mostly 1.6 to 3 times too large."}, "notes": ["The gradients are for atoms at rest. Vzz is the tensor's principal value of largest size. A coupling is the size of eQVzz/h, for the isotope's tabulated quadrupole moment Q (Stone, IAEA, INDC(NDS)-0833, 2021).", "The gradients are those of the magnetic state, whose order, uneven filling of the orbitals or slight distortion can give a site a gradient or an asymmetry that the structure's symmetry forbids. Where it makes a site's atoms differ, the largest is given. An NQR line leaves out the hyperfine field of that order, which would split it.", "The remaining notes are on the crystal's structure and ground state.", "r²SCAN puts the magnetic metals Cr, Fe and Co too low in energy beside many of their compounds, so one that has been made can seem unstable, most of all where that element is among its competing phases.", "r²SCAN can give a metal moments that are too large, or that the real one lacks, and can choose the wrong order.", "r²SCAN's large moments on Mn made several metals' volumes over 5% too large in our tests."], "caution": "Some of these results are doubtful; see the notes after them.", "structure": {"cell": {"a": 3.129, "c": 5.929}, "sites": [["Mn", "2g", 0, 0, 0.2451], ["Cr", "1c", 0.5, 0.5, 0], ["Ga", "1d", 0.5, 0.5, 0.5]], "relaxed_in": "r²SCAN", "starting_structure": "a calculated one from the Alexandria database"}, "values": {"sites": {"Mn": {"Vzz_1e21_V_per_m2": -1.59, "asymmetry": 0.0, "isotope": "55Mn", "quadrupole_coupling_size_MHz": 12.7, "highest_NQR_line_MHz": 3.8}, "Cr": {"Vzz_1e21_V_per_m2": -0.58, "asymmetry": 0.0, "isotope": "53Cr", "quadrupole_coupling_size_MHz": 2.1, "highest_NQR_line_MHz": 1.05}, "Ga": {"Vzz_1e21_V_per_m2": -3.82, "asymmetry": 0.0, "Vzz_axis": "along c (towards a neighbouring Cr)", "isotope": "69Ga", "quadrupole_coupling_size_MHz": 15.8, "highest_NQR_line_MHz": 7.9}}}, "ground_state": {"method": "r²SCAN", "program": "dft", "energy_above_hull_meV_per_atom": 50, "magnetic_order": "ferrimagnetic"}, "notes_on_the_results": {"notes": ["By Löwdin's projections, Ga's p orbital along the axis of Vzz holds 1.09 electrons, and the two across it 0.88 each on average. These counts move charge from anions to cations, so they compare only between sites with like neighbours, and to about 0.03 electron. In our tests such counts followed large changes of a gradient, but not always those of about 10%.", "At Mn and Cr, a coarser mesh of k-points may change the gradient by up to a quarter, or by 0.04 × 10²¹ V/m² where it is small.", "The remaining notes are on the crystal's structure and ground state.", "The crystal lies 50 meV per atom above another structure of this formula, one built by analogy with a form of Mn₂CrAl, in space group Fm-3m."]}, "run_times": {"this_property": ["r²SCAN single point with electric field gradients, 2 runs (4 atoms, spin-polarised): 31 s (6,776 k-points) and 78 s (16,848 k-points) on 16 vCPUs (AMD EPYC).", "r²SCAN single point (4 atoms, 3,584 k-points, spin-polarised): 86 s on 4 vCPUs (Intel Xeon).", "Together these used 35 vCPU-minutes."]}}